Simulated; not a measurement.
{"material": "amorphous SiO₂/largely crystalline HfO₂ with an oxide layer of 75% Sn and 25% Lu", "family": "dipole layers between amorphous silica and largely crystalline hafnia", "design": {"dopant": "Lu", "codopant": "Sn", "share": 75}, "added_cations_1e14_per_cm2": {"Lu": 1.81, "Sn": 5.44}, "method": "Learned potentials made this structure. NEP89 quenched the two films, and PET-MAD relaxed them, and then, with every mass set to 25 u, melted the middle of the stack at 5000 K, held it at 3200 K for 4.5 ps, cooled it to 1400 K in 9 ps and then to 100 K, and relaxed it. r²SCAN at 500 eV (PAW, Γ point, dipole correction) then relaxed it for up to 12 steps, towards 0.12 eV/Å. Atoms tagged 0 stayed where the potentials put them, and those tagged 2 moved as one body. The undoped stacks' and crystalline oxides' values were calculated beforehand in the DFT code, with the same PAW files. A threshold shift is the vacuum step of a blank, which is the same stack with a layer of HfO₂, less this stack's.", "check_against_measurements": "This method missed its check: for six elements, differences between mean shifts were 0.32 V off, where 0.25 was allowed and predicting no change gives 0.44. That supports a large change's direction, and not its size. The other quantities are unchecked. No measured shift was compared for Lu. No measured shift was compared for Sn.", "limits": "There is no silicon channel, gate metal or fixed charge, and the layer was put at the interface by hand. The potentials have no explicit long-range electrostatics. PET-MAD's energies favour large dipoles more than r²SCAN's do, so it probably exaggerates differences between layers. The slab's free faces can set its gap. The melt's height is fixed by an assumed volume for each oxide, which the added thickness mostly repeats.", "note": "This is one small glass. Its step scatters from glass to glass by 0.6 to 1.2 V, depending on the layer, so only the mean of many is a prediction. A state's shares are as the DFT code divides it among the atoms, and another division would give other shares.", "zero_of_the_shifts": "The blank only adds HfO₂ to HfO₂, which should shift nothing, yet its vacuum step lies 0.26 ± 0.05 V from that of the stack with no layer, for an unknown cause. So the zero of these shifts is unsure by about that much, and those from the blank were mostly more negative than the measured ones. This layer's mean shift is negative from the blank and positive from the stack with no layer, so the calculation doesn't show which way it moves a threshold.", "threshold_shift_of_all_cells_V": {"mean": -0.09, "standard_error": 0.071, "cells": 122, "mean_from_the_stack_with_no_layer": 0.162}, "r2SCAN": {"vacuum_step_hafnia_less_silica_eV": -2.094, "slab_gap_eV": 3.631, "highest_filled_state_shares": {"O": 0.94, "Si": 0.0, "Hf": 0.02, "Lu": 0.02, "Sn": 0.02}, "lowest_empty_state_shares": {"O": 0.62, "Si": 0.04, "Hf": 0.03, "Lu": 0.01, "Sn": 0.3}, "threshold_shift_V": 0.468, "largest_force_left_eV_per_angstrom": 0.105, "dopants": {"Lu": {"effective_coordination_number": 5.72, "oxygen_bond_angstrom": 2.228, "share_of_its_oxygens_on_Si": 0.23, "share_of_its_oxygens_on_Hf": 0.85}, "Sn": {"effective_coordination_number": 4.74, "oxygen_bond_angstrom": 2.006, "share_of_its_oxygens_on_Si": 0.38, "share_of_its_oxygens_on_Hf": 0.58}}, "Si_O_Si_bridges": 41, "oxygens_on_one_Si": 14, "O_O_bonds": 0}, "structure_from_the_learned_potentials": {"cell_angstrom": [10.5, 10.5, 29.0], "elements": "O Si O O O O O O O O O O O Si Si Si O O Si Si O O O O Si Si O Si Si O Si O Si O O O O Si O Si Si O O O Si O O O O O Si O O O O O O O Si O Si O Si O O Si Si Si Si O O O O Hf O O O Hf O O O Hf O O Hf O O Hf Hf O O Hf O O O O Hf O O O O Hf Hf O Hf O Hf Hf O Hf O O O Hf O O Hf O O Hf O O O Hf Hf O Hf O O O O Hf Hf O O Hf O O O O O Hf O O O O O O O O Lu Sn O O O Lu O Sn Sn O O Sn Sn O O O Sn", "tags": "10011000111011110011001000001110011011000111110101101001111000011100110012112122211122112221111112212122222121121222112122112111221221122111222111111111111111111111111", "positions_angstrom": [[9.953, 5.026, 11.912], [8.002, 7.991, 5.914], [7.133, 3.147, 7.285], [7.96, 6.51, 9.311], [1.138, 6.471, 10.439], [8.863, 3.274, 5.377], [6.727, 7.056, 5.527], [1.797, 2.548, 8.364], [9.093, 10.154, 12.12], [4.351, 5.469, 12.78], [9.265, 8.709, 9.901], [3.029, 1.208, 6.45], [7.622, 2.399, 16.4], [3.795, 10.092, 15.126], [0.462, 6.279, 11.918], [2.928, 5.244, 13.61], [7.755, 9.486, 5.252], [6.931, 1.698, 5.028], [4.735, 5.014, 11.262], [1.625, 0.273, 11.09], [6.109, 5.636, 7.66], [7.339, 0.576, 7.388], [10.313, 3.04, 10.346], [2.779, 5.827, 8.266], [5.842, 5.8, 6.073], [6.678, 1.872, 8.155], [9.803, 2.257, 7.833], [6.895, 0.259, 5.83], [4.559, 8.749, 9.236], [1.673, 6.092, 13.007], [9.913, 8.938, 11.377], [10.271, 7.116, 8.045], [10.006, 3.238, 6.514], [1.442, 1.138, 12.43], [5.381, 3.551, 11.17], [5.298, 10.439, 5.832], [5.755, 5.956, 10.437], [6.609, 2.508, 11.204], [10.113, 4.796, 6.96], [2.876, 5.554, 6.666], [8.895, 7.682, 8.704], [6.999, 1.988, 9.713], [2.628, 0.664, 15.043], [5.453, 9.302, 10.478], [8.329, 10.428, 13.543], [10.115, 2.786, 13.165], [8.03, 8.326, 7.499], [3.296, 5.136, 10.558], [1.516, 6.285, 6.081], [0.99, 9.307, 11.313], [9.601, 3.473, 11.744], [4.183, 9.732, 7.998], [5.316, 9.666, 18.886], [0.881, 2.665, 5.865], [4.234, 6.1, 5.942], [7.778, 1.466, 13.994], [9.979, 7.541, 12.212], [3.222, 0.228, 10.842], [2.605, 6.372, 9.76], [3.01, 3.944, 6.472], [10.464, 6.344, 6.621], [6.355, 4.455, 5.258], [4.367, 0.51, 7.035], [3.31, 7.845, 9.801], [0.753, 0.76, 9.789], [6.368, 6.443, 9.025], [2.219, 2.569, 6.784], [7.271, 3.165, 5.672], [0.382, 2.167, 9.091], [5.654, 7.797, 8.566], [9.401, 7.14, 5.615], [5.075, 1.674, 7.938], [3.945, 8.86, 16.213], [9.183, 10.08, 23.544], [2.594, 9.603, 18.945], [0.294, 2.522, 15.767], [5.682, 8.616, 22.151], [9.155, 5.825, 19.708], [2.183, 0.839, 21.964], [2.184, 3.365, 22.152], [7.433, 0.874, 23.92], [7.277, 8.623, 18.744], [2.306, 4.398, 18.094], [9.47, 10.276, 14.713], [7.432, 7.498, 22.44], [3.931, 6.124, 23.912], [9.251, 9.505, 18.453], [3.794, 3.038, 18.306], [2.183, 10.082, 23.545], [3.934, 8.932, 23.972], [9.181, 0.834, 21.961], [5.818, 0.816, 19.9], [7.479, 2.058, 20.297], [4.163, 9.409, 13.654], [0.448, 2.041, 20.291], [7.4, 7.257, 20.345], [7.552, 3.184, 18.404], [3.933, 0.874, 23.915], [2.183, 8.615, 22.153], [3.916, 1.759, 20.24], [5.684, 6.091, 21.959], [2.243, 5.69, 19.699], [3.933, 2.249, 22.445], [9.183, 3.36, 22.156], [5.683, 4.833, 23.541], [7.43, 3.684, 23.97], [3.931, 7.5, 22.442], [8.029, 5.885, 16.415], [7.432, 8.932, 23.967], [3.934, 8.292, 18.224], [2.231, 7.109, 18.305], [0.434, 3.681, 23.97], [8.637, 7.027, 18.115], [5.684, 10.083, 23.544], [9.184, 8.611, 22.152], [0.43, 6.122, 23.92], [9.234, 0.623, 19.866], [3.974, 7.178, 20.25], [9.186, 6.084, 21.959], [2.048, 0.792, 19.906], [2.177, 6.088, 21.962], [3.933, 3.683, 23.97], [2.201, 1.826, 18.197], [1.5, 2.085, 14.127], [0.432, 7.494, 22.446], [0.401, 4.763, 19.788], [5.713, 5.921, 19.852], [5.979, 3.685, 14.287], [0.433, 8.931, 23.972], [7.432, 6.125, 23.912], [9.184, 1.908, 18.359], [2.182, 4.832, 23.543], [7.432, 2.247, 22.446], [0.319, 7.24, 20.196], [4.189, 4.586, 19.686], [0.433, 2.246, 22.444], [5.683, 3.366, 22.15], [7.02, 9.499, 13.534], [7.387, 4.707, 19.865], [0.454, 10.031, 20.169], [5.685, 0.84, 21.963], [9.183, 4.831, 23.544], [0.431, 0.872, 23.916], [9.092, 4.54, 17.898], [0.656, 8.798, 16.796], [8.453, 7.597, 15.429], [3.358, 5.684, 15.117], [6.417, 4.702, 17.305], [6.229, 6.45, 15.428], [2.53, 3.662, 13.65], [0.432, 3.235, 18.149], [9.294, 9.147, 16.321], [7.996, 3.185, 11.725], [5.736, 2.147, 18.398], [5.253, 0.289, 15.477], [6.266, 8.529, 15.195], [6.027, 1.288, 12.109], [6.019, 2.033, 15.294], [0.731, 8.582, 18.755], [7.29, 9.413, 16.84], [5.706, 7.202, 18.248], [9.01, 2.834, 14.933], [4.789, 10.288, 11.978], [8.842, 4.754, 15.071], [4.384, 3.062, 16.348], [7.467, 10.067, 20.135], [5.09, 4.872, 15.632]]}, "structure_after_r2SCAN": {"cell_angstrom": [10.5, 10.5, 29.0], "elements": "O Si O O O O O O O O O O O Si Si Si O O Si Si O O O O Si Si O Si Si O Si O Si O O O O Si O Si Si O O O Si O O O O O Si O O O O O O O Si O Si O Si O O Si Si Si Si O O O O Hf O O O Hf O O O Hf O O Hf O O Hf Hf O O Hf O O O O Hf O O O O Hf Hf O Hf O Hf Hf O Hf O O O Hf O O Hf O O Hf O O O Hf Hf O Hf O O O O Hf Hf O O Hf O O O O O Hf O O O O O O O O Lu Sn O O O Lu O Sn Sn O O Sn Sn O O O Sn", "tags": "10011000111011110011001000001110011011000111110101101001111000011100110012112122211122112221111112212122222121121222112122112111221221122111222111111111111111111111111", "positions_angstrom": [[9.957, 5.081, 11.863], [8.002, 7.991, 5.914], [7.133, 3.147, 7.285], [7.96, 6.521, 9.322], [1.132, 6.532, 10.411], [8.863, 3.274, 5.377], [6.727, 7.056, 5.527], [1.797, 2.548, 8.364], [9.197, 10.248, 11.98], [4.352, 5.559, 12.748], [9.298, 8.734, 9.858], [3.029, 1.208, 6.45], [7.613, 2.446, 16.148], [3.845, 10.13, 14.944], [0.456, 6.338, 11.883], [2.916, 5.315, 13.557], [7.755, 9.486, 5.252], [6.931, 1.698, 5.028], [4.728, 5.093, 11.228], [1.683, 0.278, 10.983], [6.109, 5.636, 7.66], [7.339, 0.576, 7.388], [10.337, 3.087, 10.29], [2.779, 5.827, 8.266], [5.842, 5.8, 6.073], [6.678, 1.872, 8.155], [9.803, 2.257, 7.833], [6.895, 0.259, 5.83], [4.587, 8.753, 9.208], [1.654, 6.158, 12.985], [9.982, 8.98, 11.303], [10.271, 7.116, 8.045], [10.006, 3.238, 6.514], [1.584, 1.19, 12.298], [5.381, 3.643, 11.066], [5.298, 10.439, 5.832], [5.727, 6.062, 10.424], [6.598, 2.602, 11.168], [10.113, 4.796, 6.96], [2.876, 5.554, 6.666], [8.895, 7.682, 8.704], [6.98, 1.974, 9.721], [2.671, 0.695, 14.898], [5.525, 9.307, 10.427], [8.392, 10.504, 13.367], [10.171, 2.782, 13.026], [8.03, 8.326, 7.499], [3.273, 5.187, 10.567], [1.516, 6.285, 6.081], [1.066, 9.315, 11.263], [9.608, 3.533, 11.66], [4.183, 9.732, 7.998], [5.38, 9.699, 18.638], [0.881, 2.665, 5.865], [4.234, 6.1, 5.942], [7.842, 1.534, 13.773], [9.988, 7.61, 12.184], [3.27, 0.227, 10.668], [2.598, 6.41, 9.741], [3.01, 3.944, 6.472], [10.464, 6.344, 6.621], [6.355, 4.455, 5.258], [4.367, 0.51, 7.035], [3.346, 7.857, 9.794], [0.731, 0.753, 9.745], [6.372, 6.473, 9.002], [2.219, 2.569, 6.784], [7.271, 3.165, 5.672], [0.382, 2.171, 9.067], [5.67, 7.817, 8.506], [9.401, 7.14, 5.615], [5.075, 1.674, 7.938], [4.03, 8.885, 15.997], [9.263, 10.123, 23.246], [2.659, 9.646, 18.652], [0.346, 2.578, 15.619], [5.763, 8.66, 21.852], [9.232, 5.881, 19.423], [2.263, 0.883, 21.666], [2.264, 3.408, 21.854], [7.514, 0.917, 23.621], [7.331, 8.671, 18.464], [2.387, 4.438, 17.822], [9.51, 10.372, 14.561], [7.512, 7.541, 22.142], [4.012, 6.167, 23.613], [9.322, 9.565, 18.156], [3.867, 3.072, 18.024], [2.264, 10.125, 23.247], [4.014, 8.975, 23.673], [9.261, 0.877, 21.663], [5.889, 0.86, 19.612], [7.558, 2.105, 20.008], [4.206, 9.434, 13.481], [0.527, 2.081, 19.989], [7.478, 7.304, 20.052], [7.609, 3.228, 18.138], [4.013, 0.917, 23.617], [2.264, 8.658, 21.855], [3.988, 1.804, 19.951], [5.764, 6.134, 21.66], [2.329, 5.718, 19.42], [4.013, 2.292, 22.146], [9.263, 3.403, 21.857], [5.763, 4.876, 23.242], [7.51, 3.727, 23.672], [4.012, 7.544, 22.144], [8.085, 5.929, 16.14], [7.512, 8.975, 23.669], [4.014, 8.316, 17.987], [2.299, 7.143, 18.045], [0.514, 3.724, 23.672], [8.71, 7.084, 17.826], [5.764, 10.126, 23.246], [9.265, 8.654, 21.854], [0.51, 6.165, 23.622], [9.305, 0.672, 19.567], [4.061, 7.224, 19.961], [9.267, 6.127, 21.661], [2.127, 0.834, 19.607], [2.258, 6.132, 21.663], [4.014, 3.726, 23.672], [2.28, 1.862, 17.903], [1.561, 2.128, 13.988], [0.513, 7.538, 22.147], [0.478, 4.826, 19.505], [5.802, 5.944, 19.552], [6.03, 3.766, 14.02], [0.514, 8.974, 23.674], [7.513, 6.168, 23.613], [9.242, 1.958, 18.066], [2.263, 4.876, 23.245], [7.512, 2.29, 22.147], [0.371, 7.304, 19.91], [4.266, 4.631, 19.412], [0.514, 2.289, 22.146], [5.763, 3.409, 21.852], [7.077, 9.589, 13.318], [7.474, 4.754, 19.602], [0.525, 10.075, 19.862], [5.766, 0.883, 21.665], [9.263, 4.875, 23.246], [0.511, 0.915, 23.618], [9.15, 4.592, 17.621], [0.709, 8.749, 16.506], [8.519, 7.617, 15.128], [3.368, 5.725, 15.065], [6.454, 4.77, 17.087], [6.3, 6.464, 15.152], [2.568, 3.721, 13.545], [0.506, 3.278, 17.877], [9.345, 9.13, 16.074], [7.998, 3.277, 11.648], [5.803, 2.194, 18.132], [5.301, 0.347, 15.265], [6.286, 8.549, 14.925], [5.931, 1.441, 12.122], [6.058, 2.077, 14.945], [0.81, 8.622, 18.461], [7.329, 9.412, 16.562], [5.786, 7.238, 17.962], [9.066, 2.855, 14.776], [4.82, 10.365, 11.842], [8.882, 4.772, 14.819], [4.449, 3.085, 16.072], [7.545, 10.125, 19.837], [5.145, 4.908, 15.401]]}, "run_times": ["melt and quench of 2 cells with the learned potential PET-MAD, 64 runs (167 atoms): 2,305 to 6,877 s each on 4 vCPUs (AMD EPYC, Intel Xeon).", "r²SCAN relaxation, 128 runs (167 atoms): 154 to 1,148 s each on 16 vCPUs (AMD EPYC, Intel Xeon).", "HSE06 single point, 4 runs (167 atoms): 559 to 958 s each on 16 vCPUs (AMD EPYC, Intel Xeon)."]}